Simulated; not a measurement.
{"formula": "Ta4Ni9Cu3", "space_group": "Pmm2", "property": "orbital make-up of the electronic states", "method": {"name": "r²SCAN, with Löwdin's projections of the states", "program": "our DFT code", "known_error": "In our tests on 61 crystals, our DFT code and VASP agreed within 0.05 eV on a centre and 1 point on a share nine times in ten, but another choice of orbitals often changes a share by 10 to 60% of itself, and typically moves a centre by 0.1 eV, or by 0.3 for an early metal's d and 0.7 for a metal's p."}, "notes": ["Our DFT code projects the states on free atoms' orbitals, made orthogonal by Löwdin's method, and our own script averages over energy, so counts and shares are approximate.", "A shell's centre is the mean energy of the middle 80% of its filled states, over all its element's atoms, and its marks are the means around their 10% and 90% points. Its count includes its share of the bonds, so a formally empty shell has one too.", "Energies are from the Fermi level, and states are counted down to −12 eV, or −17 for Ta 5d. A shell may have gaps between its marks, so its centre is a mean and needn't be a level. Weight in a distant band can pull a mark far out, and the centre too.", "Densities of states are of both spins, and are converged to about 5%, except beside narrow peaks and in dips. Those at the Fermi level are averaged over about 0.1 eV, so beside a steep edge they take in its tail.", "The rest of the states lies in shells that aren't named, such as most elements' outer s, or in no orbital, as between the atoms. Most metals' empty p shells aren't projected on, so their neighbours' counts and shares take in part of that weight.", "These states are calculated without spin–orbit coupling, which would split Ta 5d."], "values": {"filled_shells": {"Ta 5d": {"electrons_per_atom": 4.2, "centre_eV": -3.3, "lower_mark_eV": -5.5, "upper_mark_eV": -0.8}, "Ni 3d": {"electrons_per_atom": 8.8, "centre_eV": -2.35, "lower_mark_eV": -4.2, "upper_mark_eV": -1.1}, "Cu 3d": {"electrons_per_atom": 9.6, "centre_eV": -3.76, "lower_mark_eV": -5.0, "upper_mark_eV": -2.1}}, "states_at_the_fermi_level_per_eV_per_atom": 0.45, "mean_states_per_eV_per_atom_in_ranges_from_the_fermi_level": {"−1.5 to 0 eV": 1.02, "−0.3 to 0 eV": 0.44, "0 to 0.3 eV": 0.5, "0 to 1.5 eV": 0.53}, "shares_at_the_fermi_level_percent": {"Ni 3d": 43, "Ta 5d": 34, "Cu 3d": 4, "the rest": 19}, "states_at_the_fermi_level_per_eV_per_atom_of_its_element": {"Ta 5d": 0.61, "Ni 3d": 0.34, "Cu 3d": 0.099}}, "structure": {"cell": {"a": 4.277, "b": 10.293, "c": 4.446}, "sites": [["Ta", "1a", 0, 0, 0], ["Ta", "1b", 0, 0.5, 0.0149], ["Ta", "2h", 0.5, 0.2451, 0.6862], ["Ni", "1c", 0.5, 0, 0.6708], ["Ni", "2g", 0, 0.1244, 0.513], ["Ni", "2g", 0, 0.3739, 0.5213], ["Ni", "2h", 0.5, 0.1231, 0.1841], ["Ni", "2h", 0.5, 0.3748, 0.1814], ["Cu", "1d", 0.5, 0.5, 0.6612], ["Cu", "2g", 0, 0.2502, 0.0395]], "relaxed_in": "r²SCAN", "starting_structure": "a calculated one from the Materials Project"}, "ground_state": {"method": "r²SCAN", "program": "our DFT code", "energy_above_hull_meV_per_atom": 24, "magnetic_order": "none"}, "notes_on_the_results": {"notes": ["Within 1.5 eV of the Fermi level the density of states, per eV and atom and averaged over about 0.1 eV, is highest (2.52) at −1.40 eV. Within 1.5 eV of the Fermi level it is lowest (0.31) at +1.10 eV."]}, "run_times": {"this_property": ["Our DFT code, r²SCAN single point with density of states (16 atoms, 256 k-points, 1,575-point k-mesh for the density of states): 2.5 min on 16 vCPUs (Intel Xeon)."]}}